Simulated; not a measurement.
{"formula": "Rb4HgAs2", "space_group": "R-3m", "property": "orbital make-up of the electronic states", "method": {"name": "r²SCAN+rVV10, with Löwdin's projections of the states", "program": "our DFT code", "known_error": "In our tests on 61 crystals, our DFT code and VASP agreed within 0.05 eV on a centre and 1 point on a share nine times in ten, but another choice of orbitals often changes a share by 10 to 60% of itself, and typically moves a centre by 0.1 eV, or by 0.3 for an early metal's d and 0.7 for a metal's p."}, "notes": ["Our DFT code projects the states on free atoms' orbitals, made orthogonal by Löwdin's method, and our own script averages over energy, so counts and shares are approximate.", "A shell's centre is the mean energy of the middle 80% of its filled states, over all its element's atoms, and its marks are the means around their 10% and 90% points. Its count includes its share of the bonds, so a formally empty shell has one too.", "Energies are from the valence-band top, and states are counted down to −17 eV. A shell may have gaps between its marks, so its centre is a mean and needn't be a level. Weight in a distant band can pull a mark far out, and the centre too.", "The shares of the highest filled and the lowest empty state are means over any states that are degenerate with them. Those within 0.3 eV can differ, since a flatter band nearby can outweigh that state.", "These states are calculated without spin–orbit coupling, which would split Hg 5d and Rb 4p.", "The remaining notes are on the crystal's structure and ground state.", "Without spin–orbit coupling, a narrow gap in r²SCAN+rVV10 of a compound of Sb, Te, Hg or Tl can be too wide as well as too narrow."], "caution": "Some of these results are doubtful; see the notes after them.", "values": {"filled_shells": {"Rb 4p": {"electrons_per_atom": 6.0, "centre_eV": -11.96, "lower_mark_eV": -12.2, "upper_mark_eV": -11.7}, "Hg 5d": {"electrons_per_atom": 9.9, "centre_eV": -7.06, "lower_mark_eV": -7.6, "upper_mark_eV": -6.8}, "As 4s": {"electrons_per_atom": 1.8, "centre_eV": -9.31, "lower_mark_eV": -10.5, "upper_mark_eV": -6.1}, "As 4p": {"electrons_per_atom": 4.6, "centre_eV": -0.81, "lower_mark_eV": -3.0, "upper_mark_eV": -0.1}}, "shares_within_0.3_eV_of_the_valence_band_top_percent": {"As 4p": 90, "Hg 5d": 2, "the rest": 8}, "shares_within_0.3_eV_of_the_conduction_band_bottom_percent": {"As 4s": 17, "As 4p": 12, "Hg 5d": 2, "the rest": 68}, "shares_of_the_highest_filled_state_percent": {"As 4p": 93, "Hg 5d": 2, "the rest": 5}, "shares_of_the_lowest_empty_state_percent": {"As 4s": 19, "As 4p": 7, "Hg 5d": 2, "the rest": 72}}, "structure": {"cell": {"a": 5.954, "c": 28.411}, "sites": [["Rb", "6c", 0, 0, 0.2074], ["Rb", "6c", 0, 0, 0.384], ["Hg", "3a", 0, 0, 0], ["As", "6c", 0, 0, 0.0874]], "relaxed_in": "r²SCAN+rVV10", "starting_structure": "a calculated one, made by putting other elements into a structure from the Materials Project or the Crystallography Open Database and relaxing it with the learned potential PET-OMat"}, "ground_state": {"method": "r²SCAN+rVV10", "program": "our DFT code", "energy_above_hull_meV_per_atom": 0, "magnetic_order": "none"}, "notes_on_the_results": {"notes": ["The highest energy at which Rb 4p holds most of the states is −11.68 eV, and the next band begins 1.30 eV above that.", "The rest of the states lies in shells that aren't named, such as most elements' outer s, or in no orbital, as between the atoms. At the conduction-band bottom it is so large that the named shells are a poor description. Most metals' empty p shells aren't projected on, so their neighbours' counts and shares take in part of that weight."]}, "run_times": {"this_property": ["Our DFT code, r²SCAN+rVV10 single point with density of states (7 atoms, 6×6×6 k-mesh, 11×11×11 k-mesh for the density of states): 45 s on 16 vCPUs (Intel Xeon)."]}}